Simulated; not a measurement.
{"material": "amorphous Hf₆₇Al₂₂Ti₁₁ oxide", "nominal_atomic_percent": {"Al": 7.61, "Hf": 23.18, "O": 65.4, "Ti": 3.81}, "how_its_cells_were_made": "The learned potential PET-MAD-S 1.6 cooled 6 melts of about 103 atoms (starting temperature 4100 to 4400 K) at 89 to 97 K/ps, with its pressure corrected to DFT's, to 45% of their starting temperature, and then to 300 K in a few ps. VASP, in r²SCAN+rVV10 without spin, then relaxed each glass's atoms and volume at 0 K. Springs kept the hot anions from pairing. So fast a quench leaves more disorder than a real glass has, and the composition may really crystallise or unmix.", "cell": "Number 6 of 6. One cell's values scatter about the glass's.", "atoms_in_the_cell": {"Al": 8, "Hf": 24, "O": 68, "Ti": 4}, "structure": {"method": "A learned potential's quench, last relaxed in r²SCAN+rVV10 by our DFT code.", "cubic_cell_side_angstrom": 10.658, "positions_angstrom": {"Al": [[0.64, 3.49, 1.06], [4.33, 2.15, 3.94], [2.23, 0.25, 4.13], [5.58, 0.2, 2.13], [1.0, 10.49, 9.65], [6.79, 3.19, 5.9], [8.11, 4.45, 0.0], [8.84, 6.99, 0.61]], "Hf": [[3.19, 2.22, 10.36], [9.57, 1.34, 4.75], [10.16, 4.76, 6.3], [1.96, 4.02, 4.14], [9.5, 2.12, 8.71], [9.04, 0.91, 1.01], [5.6, 8.15, 7.65], [4.99, 5.84, 3.72], [2.61, 9.33, 7.19], [5.45, 3.77, 1.44], [7.63, 6.26, 5.52], [1.44, 1.94, 6.8], [4.21, 4.47, 6.63], [2.28, 7.33, 4.76], [9.24, 7.27, 8.31], [3.4, 9.01, 10.4], [7.75, 10.52, 7.03], [10.09, 8.74, 5.47], [6.89, 9.15, 10.48], [10.38, 6.18, 3.1], [4.84, 9.13, 4.61], [8.38, 3.69, 2.93], [4.89, 5.68, 9.5], [2.72, 6.07, 1.06]], "O": [[6.02, 4.9, 5.5], [6.35, 9.76, 3.36], [8.84, 5.33, 1.57], [0.61, 0.26, 5.26], [2.76, 9.46, 4.97], [4.61, 5.88, 1.74], [8.74, 8.36, 10.01], [1.89, 5.95, 2.89], [3.9, 3.86, 3.25], [0.22, 4.11, 2.68], [1.21, 4.92, 0.05], [1.61, 9.01, 8.98], [6.13, 9.59, 6.16], [2.49, 1.99, 4.3], [8.99, 5.15, 4.29], [7.82, 2.55, 4.59], [2.39, 3.64, 6.2], [6.38, 4.85, 10.61], [10.11, 2.63, 0.07], [0.47, 0.92, 8.43], [5.87, 7.55, 9.73], [4.14, 9.26, 8.55], [2.11, 8.2, 1.17], [0.13, 2.99, 5.22], [4.96, 9.74, 0.81], [1.17, 8.12, 6.36], [6.77, 9.71, 8.59], [0.83, 5.62, 4.97], [2.84, 0.62, 6.98], [7.45, 7.2, 7.35], [3.91, 7.66, 3.55], [0.18, 5.87, 8.06], [7.52, 7.89, 1.51], [6.19, 7.3, 4.55], [10.62, 10.34, 0.39], [2.24, 2.83, 8.78], [5.12, 6.16, 7.59], [9.41, 9.89, 2.47], [9.16, 1.43, 6.79], [1.49, 10.45, 2.63], [7.66, 3.01, 1.13], [9.33, 9.19, 7.35], [8.19, 4.39, 6.57], [8.39, 0.79, 9.65], [2.97, 5.25, 8.22], [6.74, 1.79, 7.33], [9.55, 6.82, 6.22], [8.6, 10.19, 5.05], [0.13, 3.48, 7.79], [8.78, 7.68, 4.07], [7.24, 0.03, 1.24], [2.08, 2.56, 1.25], [4.19, 0.25, 3.63], [5.4, 1.95, 2.43], [5.03, 2.7, 5.51], [5.22, 3.75, 8.29], [3.41, 6.97, 10.09], [7.98, 3.44, 9.16], [0.62, 8.09, 3.76], [3.8, 4.27, 0.11], [10.31, 7.4, 1.49], [5.26, 2.06, 10.4], [6.53, 4.6, 2.95], [3.42, 5.59, 5.06], [2.6, 0.28, 10.34], [3.99, 8.03, 6.3], [9.46, 1.87, 2.77], [8.79, 5.9, 9.82]], "Ti": [[1.42, 4.66, 8.81], [0.6, 9.17, 1.87], [7.95, 8.94, 2.97], [6.37, 2.54, 8.97]]}}, "density": {"method": "The volume that VASP's r²SCAN+rVV10 gave after the learned potential's quench.", "known_error": "It was 4% from the measured density (root mean square) in 45 oxide glasses and dense films.", "g_per_cm3": 7.93}, "thermal_conductivity": {"method": "Calculated by the harmonic theory of Allen and Feldman, in r²SCAN+rVV10 without spin, by our plane-wave PAW DFT code. That relaxed the cell's atoms again at its volume, to 0.003 eV/Å, and found its force constants by perturbation theory, at 500 eV and Γ. They were interpolated to 4×4×4 wavevectors, with the long-ranged forces of the Born charges. A mode's diffusivity sums its couplings to the others by the heat flux, and we gave that sum's delta function a Gaussian's standard deviation of 1.2 meV, which is four spacings of the lower half of the modes. The modes have Bose–Einstein statistics, and the structure is frozen at every temperature. Anharmonicity, the long free paths of sound waves, any electrons' heat and a film's interfaces are left out.", "known_error": "It usually reads low, and it failed its check on films. For about 55 bulk oxide glasses at room temperature, it gave a median 0.8 of the measured value, and 0.65 to 1.1 for eight in ten. About a quarter of those were measured as diffusivities, which we multiplied by our own heat capacities. For 19 oxide and nitride films the median was 0.8 too, but that range was 0.5 to 1.6, and it predicted the changes between one laboratory's films no better than assuming none. In–Zn and In–Ga–Zn oxides read 0.45 to 0.75, and no oxide of Hf or Zr could be checked. Other temperatures are nearly unchecked, and the cold values can be much lower still, as Si₃N₄'s was at 100 K.", "at_300_k_w_per_m_k": 0.868, "along_x_y_and_z_at_300_k_w_per_m_k": [0.893, 0.853, 0.858], "by_temperature_w_per_m_k": {"100 K": 0.382, "150 K": 0.554, "200 K": 0.69, "250 K": 0.793, "300 K": 0.868, "400 K": 0.963, "500 K": 1.02, "600 K": 1.05}}, "dielectric_response": {"method": "Perturbation theory in r²SCAN+rVV10 by our DFT code, on a shifted 2×2×2 mesh, with the ions' part from the harmonic modes at Γ. One soft mode can dominate that part in a cell.", "known_error": "These weren't themselves checked against measurements. In 356 oxide cells both constants were a median 2% above those of a method in VASP, whose static constant erred by about 25% against measured oxides. That one was 1.6 to 1.8 times too high for five of nine films with much La or Zr, and only 0.4 to 0.6 of the four highest measured constants, those of Nb₂O₅, SrTa₂O₆, LaLuO₃ and a bismuth borate.", "electronic_dielectric_constant": 4.23, "static_dielectric_constant": 18.2, "mean_born_charges_e": {"Al": 3.06, "Hf": 4.94, "O": -2.37, "Ti": 4.57}}, "run_times": ["r²SCAN+rVV10 relaxation, perturbation theory with a field and Allen–Feldman sums in our DFT code (104 atoms): 761 s on 16 vCPUs (AMD EPYC)."]}